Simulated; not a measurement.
{"formula": "AuTeI", "space_group": "P2_1/c", "property": "an insulator's quasiparticle gap, as photoemission measures it", "method": {"name": "G₀W₀, starting from the crystal as relaxed in r²SCAN+rVV10", "program": "dft", "settings": {"start": "r²SCAN"}, "as_run": ["G₀W₀ from r²SCAN, by the DFT code, on the structure that r²SCAN+rVV10 relaxed in the DFT code, with the screening's full dependence on frequency and without spin–orbit coupling or phonons."], "by_quantity": ["band gap, least direct gap: G₀W₀ from r²SCAN"], "in_general": "One step of many-body perturbation theory corrects a starting functional's band edges for screened exchange and correlation. Excitons, phonons and spin–orbit coupling, which usually lower absorption edges, are left out. Started from r²SCAN it averaged 0.1 eV above 24 simple solids' measured gaps, and started from HSE06 0.3, scattering by 0.2. From r²SCAN, shallow filled d levels left gaps too narrow, by 1.4 eV in CuCl and 0.5 in ZnO, probably partly because our basis is incomplete. The DFT code calculates the quasiparticle levels. Our own scripts extrapolate them in plane waves and k-points, interpolate the corrections onto the crystal's denser bands, and for heavy atoms may estimate spin–orbit coupling from its effect in r²SCAN."}, "notes": ["G₀W₀ from r²SCAN, by the DFT code, on the structure that r²SCAN+rVV10 relaxed in the DFT code, with the screening's full dependence on frequency and without spin–orbit coupling or phonons."], "caution": "Some of these results are doubtful; see the notes after them.", "structure": {"cell": {"a": 7.282, "b": 7.672, "c": 7.309, "beta": 105.5}, "sites": [["Au", "4e", 0.0312, 0.1372, 0.2663], ["Te", "4e", 0.1764, 0.634, 0.9862], ["I", "4e", 0.3214, 0.0899, 0.1063]], "relaxed_in": "r²SCAN+rVV10", "starting_structure": "a measured one from the Crystallography Open Database"}, "values": {"band_gap_by_G₀W₀_from_r²SCAN_in_eV": 1.53, "least_direct_gap_by_G₀W₀_from_r²SCAN_in_eV": 1.58, "excess_of_the_least_direct_gap_over_the_band_gap_by_G₀W₀_from_r²SCAN_in_eV": 0.05}, "notes_on_the_results": {"notes": ["Band gap by G₀W₀: 1.53 eV, indirect, from a point near k = (0.17, 0, 0.17) to a point near k = (0, 0.4, 0). The least direct gap is 1.58 eV, at a point near k = (0.03, 0.39, 0.08). Other k-points, in another valley or along a flat band, lie so near an edge in energy that whether the gap is direct is too close to tell. Taken at face value, the valence band is 0.03 eV lower at the zone-boundary point k = (0.5, 0, 0) than at a point near k = (0.17, 0, 0.17), and the conduction band is 0.03 eV higher at a point near k = (0.5, 0.04, −0.33) than at a point near k = (0, 0.4, 0). Here k is in the reciprocal axes of the conventional cell.", "In r²SCAN without rVV10, G₀W₀'s two edge states lie 1.06 eV apart. With bare exact exchange in place of r²SCAN's exchange and correlation they would lie 5.7 eV apart, so screening takes back 4.2 eV. The quasiparticles' weights Z are 0.74 at the top and 0.75 at the bottom.", "Convergence: 16 k-points, with the screening and the empty bands cut off at 100 eV, give an unconverged 1.60 eV. Extrapolating the mesh, from 8 and 16 points, changes that by 0.00 eV. Extrapolating the basis, by runs with harder PAW files and cutoffs of up to 260 eV on a coarser mesh, and by a remainder that is fitted to higher cutoffs in small cells, changes it by −0.07 eV. An edge lies between the mesh's points, where the correction is interpolated. The numerical error is about ±0.06 eV, mostly from the basis."], "on_the_method": {"caveats": ["An edge lies between the mesh's points, where the correction is interpolated. The numerical error is about ±0.06 eV, mostly from the basis."], "uncertainty_of_the_calculation": {"band gap": "0.06 eV"}}}, "run_times": {"this_calculation": ["G₀W₀@r²SCAN quasiparticle energies with their ground state, 3 runs (12 atoms): from 25 s (2×2×2 k-mesh, 997 bands, 100 eV screening cutoff) to 3.3 min (2 k-points, 3,850 bands, 260 eV screening cutoff) on 16 vCPUs (Intel Xeon), summing to 4.3 min.", "G₀W₀@r²SCAN quasiparticle energies with their ground state, 3 runs (12 atoms, 2 k-points): from 20 s (997 bands, 100 eV screening cutoff) to 86 s (1,998 bands, 165 eV screening cutoff) on 4 vCPUs (AMD EPYC), summing to 2.5 min.", "r²SCAN+rVV10 single point with band energies, 2 runs (12 atoms, 30 k-points): 37 s (bands at 4 k-points) and 41 s (bands at 2 k-points) on 4 vCPUs (Intel Xeon).", "r²SCAN single point (12 atoms, 30 k-points): 7 s on 4 vCPUs (AMD EPYC).", "r²SCAN single point (12 atoms, 5×5×5 k-mesh): 15 s on 16 vCPUs (Intel Xeon).", "r²SCAN single point with band energies, 3 runs (12 atoms, 30 k-points): from 13 s (bands at 74 k-points) to 17 s (bands at 79 k-points) on 16 vCPUs, summing to 46 s.", "r²SCAN single point with band energies (12 atoms, 30 k-points, bands at 4 k-points): 37 s on 4 vCPUs (Intel Xeon).", "r²SCAN+SOC single point with band energies (12 atoms, 30 k-points, with a search for the band edges over many further k-points): 22 s on 16 vCPUs (Intel Xeon).", "Together these used 1.8 vCPU-hours."]}}